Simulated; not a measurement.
{"material": "Y₂Au on In₂AsP(110)", "family": "metallic compounds on III–V and II–VI semiconductors", "design": {"semiconductor": "In2AsP", "face": "(110)", "contact": "Y2Au"}, "name": "Y₂Au on In₂AsP(110)", "semiconductor": "In2AsP", "semiconductor_face": "(110)", "contact": "Y2Au", "contact_structure": "relaxed from COD 2018284", "contact_space_group": "Pnma", "spin": "none, so any magnetic order is left out", "terminating_element": null, "segregated_element": null, "method": "Periodic cells of alternating semiconductor and contact, each with two interfaces and its own orientation of the contact, which takes the strain. The learned potential PET-MAD chose each cell's endings and arrangement. Our DFT code then relaxed all but the semiconductor's middle in r²SCAN (PAW, 480 eV). A barrier joins r²SCAN's Fermi level to the bulk's HSE06 band edges through the electrostatic potential in that middle, with spin–orbit coupling in the valence edge. It and the interface energy are means of the cell's two interfaces. The interface energy is against the bulk semiconductor and the strained contact, whose strain energy is the learned potential's, at the chemical potentials given, which are in the middle of any range that is left free, and against the pure element for any added atoms. That with no reservoir has each cell at the potentials that favour it least, of those that the two crystals allow with the difference between the two mixed elements held as given. A relaxation has settled once its forces are under 0.12 eV/Å and the next step promises under 0.03 eV, or once they are under 0.35 eV/Å and two steps have gained under 0.03 eV.", "check_against_measurements": {"summary": "This method failed its comparison with measurements on such contacts. Against 47 published barriers of cleanly laid contacts on III–V crystals, nearly all pure metals and two on an antimony-covered face, it was 0.30 eV off (root mean square), and 0.19 eV too low on average. The difference between two contacts on one crystal was 0.22 eV off, which is worse than the 0.17 eV of predicting none, though the difference between two semiconductors under one metal did beat that. These compounds, the ordered alloys and interface energies are unchecked. So these values are this method's, and aren't known to be a real contact's.", "properties": {}}, "notes": ["arsenic's chemical potential is against its layers as r²SCAN relaxed them, which lie much further apart than in grey arsenic", "every interface is clean and at 0 K; the search lets the outer 3 to 4 Å of each crystal mix, which for a reactive metal can take up most or all of the contact, as that may be only 11 Å thick", "the search is short and can miss the lowest arrangement, and the barriers have no image lowering or band bending", "the k-mesh is shifted to leave out the zone's centre, so states at a band's very edge aren't sampled; a negative barrier means that the Fermi level lies in the band, and its size is rough", "VASP supplied the band edges' small steps from the k-mesh to the true extrema, and the spin–orbit shift", "the two mixed elements' chemical potentials differ as the energies of formation of InAs and InP do, or as nearly as the contact allows", "In₂AsP is an ordered crystal, which stands for the alloy with equal parts"], "caution": "Some of these results are doubtful; see the notes after them.", "electron_barrier_eV": -0.12, "hole_barrier_eV": 0.87, "hse06_band_gap_eV": 0.75, "interface_energy_J_per_m2": -1.66, "interface_energy_with_no_reservoir_J_per_m2": -1.39, "values_are": "means over the cells", "cells_without_a_result": 0, "barrier_standard_error_eV": 0.09, "barrier_standard_error_is": "from these cells' scatter", "chemical_potentials_against_the_elements_eV": {"In": -0.37, "As": -0.39, "P": -0.37, "Y": -0.55, "Au": -1.1}, "cells": [{"contact_face": "(011)", "contact_strains_percent": [2.9, 1.8], "area_angstrom2": 76.5, "formula": "As24Au12In41P21Y26", "electron_barrier_eV": 0.03, "hole_barrier_eV": 0.72, "interface_energy_J_per_m2": -1.69, "rough_electron_barriers_at_the_semiconductors_upper_and_lower_faces_from_the_field_in_its_middle_eV": [-0.02, 0.08], "k_mesh": [4, 4, 1], "largest_force_eV_per_angstrom": 0.068, "relaxation_settled": true, "thickest_mixed_layer_angstrom": 6.3, "contact_atoms": 38, "contact_atoms_over_3.6_angstrom_from_the_semiconductors": 4, "structure_from_the_learned_potential": {"lattice_angstrom": [[4.248, 6.001, 0.0], [-8.496, 6.001, 0.0], [2.059, 0.171, 42.758]], "species": ["As", "As", "Au", "As", "Au", "Y", "As", "Y", "Y", "Y", "P", "Y", "In", "Au", "P", "P", "In", "Y", "Au", "In", "In", "In", "As", "In", "As", "In", "In", "As", "In", "P", "In", "P", "P", "In", "As", "As", "As", "In", "In", "In", "In", "P", "In", "P", "In", "P", "As", "As", "As", "In", "In", "In", "In", "P", "In", "P", "In", "P", "As", "As", "As", "In", "In", "In", "In", "P", "In", "P", "In", "P", "In", "As", "As", "In", "As", "In", "P", "In", "In", "In", "P", "P", "In", "In", "As", "In", "Y", "Y", "P", "In", "As", "Y", "Y", "As", "In", "P", "As", "Y", "Y", "Y", "As", "Au", "In", "P", "Y", "Au", "Au", "Au", "Y", "Y", "Y", "Y", "Y", "Y", "Au", "Au", "Au", "Au", "Y", "Y", "Y", "Y", "Y", "Y"], "cartesian_positions_angstrom": [[-1.976, 3.829, -18.181], [-3.723, 10.345, -17.622], [-0.046, 7.607, -17.464], [-4.452, 6.14, -16.657], [2.087, 5.452, -16.719], [-5.664, 8.706, -16.117], [0.211, 2.016, -15.644], [-0.611, 4.998, -15.778], [-2.133, 10.424, -15.341], [-2.503, 1.944, -14.992], [-1.025, 7.893, -14.984], [-3.356, 6.612, -14.088], [2.045, 5.013, -13.706], [-4.319, 9.252, -13.464], [-2.077, 4.28, -13.509], [-5.831, 5.622, -13.012], [0.257, 2.772, -12.864], [-4.415, 3.361, -12.22], [2.062, 7.28, -12.017], [-3.993, 11.771, -11.939], [-0.565, 6.233, -11.498], [-4.72, 7.235, -11.226], [-4.21, 4.621, -9.704], [-2.142, 2.77, -9.678], [-0.037, 4.409, -9.617], [-2.117, 8.884, -9.568], [-6.288, 8.973, -9.58], [-4.153, 10.604, -9.554], [0.017, 5.991, -7.463], [2.102, 7.5, -7.439], [-4.252, 6.039, -7.432], [-2.104, 7.468, -7.44], [-6.346, 7.545, -7.42], [0.019, 0.115, -7.395], [-4.248, 4.501, -5.309], [-4.248, 10.502, -5.309], [0.0, 4.501, -5.309], [-2.124, 8.954, -5.309], [-6.372, 8.954, -5.309], [-2.124, 2.953, -5.309], [-4.248, 6.048, -3.186], [-2.124, 7.501, -3.186], [0.0, 0.047, -3.186], [-6.372, 7.501, -3.186], [0.0, 6.048, -3.186], [-2.124, 1.5, -3.186], [-4.248, 4.501, -1.062], [-4.248, 10.502, -1.062], [0.0, 4.501, -1.062], [-2.124, 8.954, -1.062], [-6.372, 8.954, -1.062], [-2.124, 2.953, -1.062], [-4.248, 6.048, 1.062], [-2.124, 7.501, 1.062], [0.0, 0.047, 1.062], [-6.372, 7.501, 1.062], [0.0, 6.048, 1.062], [-2.124, 1.5, 1.062], [-4.248, 4.501, 3.186], [-4.248, 10.502, 3.186], [0.0, 4.501, 3.186], [-2.124, 8.954, 3.186], [-6.372, 8.954, 3.186], [-2.124, 2.953, 3.186], [-4.248, 6.048, 5.309], [-2.124, 7.501, 5.309], [0.0, 0.047, 5.309], [-6.372, 7.501, 5.309], [0.0, 6.048, 5.309], [-2.124, 1.5, 5.309], [-2.148, 9.038, 7.324], [-4.323, 10.496, 7.413], [-4.236, 4.51, 7.411], [-2.108, 2.95, 7.418], [0.039, 4.468, 7.499], [-6.375, 8.834, 7.542], [-2.118, 7.58, 9.387], [-8.391, 6.002, 9.523], [-0.008, 6.104, 9.559], [-4.17, 6.012, 9.589], [-2.127, 1.575, 9.678], [-6.328, 7.471, 9.784], [-3.145, 3.66, 11.021], [-1.902, 9.02, 11.49], [-4.466, 10.309, 11.549], [-0.448, 5.426, 12.335], [2.519, 6.545, 12.572], [-6.622, 8.439, 12.545], [-1.377, 3.186, 13.039], [-2.695, 6.966, 13.343], [-5.222, 6.145, 13.549], [-3.325, 10.353, 14.132], [-3.848, 3.82, 14.286], [0.293, 1.025, 14.619], [0.336, 6.732, 14.918], [2.516, 3.768, 14.947], [-1.904, 8.299, 15.536], [-0.309, 3.551, 15.697], [-5.584, 7.274, 16.173], [3.029, 5.833, 16.648], [-2.976, 4.83, 16.777], [-2.568, 2.217, 17.395], [-0.366, 6.194, 17.681], [-7.099, 5.538, 17.749], [-1.031, 9.462, 17.92], [-3.198, 7.251, 18.206], [1.52, 3.999, 18.499], [-0.037, 1.689, 18.879], [-1.83, 4.116, 19.459], [-4.217, 9.926, 19.499], [1.578, 6.588, 20.085], [-5.52, 6.387, 20.034], [-1.927, 7.459, 20.869], [1.266, 3.121, 21.262], [-0.075, 0.551, 21.549], [-4.428, 3.771, 21.133], [-4.685, 8.105, 22.383], [-0.428, 5.473, 22.23], [-2.841, 10.286, 22.661], [-1.872, 2.871, 22.682], [-3.692, 5.645, 23.593], [2.427, 5.419, 23.576], [-0.69, 7.715, 24.332], [1.582, 1.531, 24.46]]}, "structure_relaxed_in_r2scan": {"lattice_angstrom": [[4.248, 6.001, 0.0], [-8.496, 6.001, 0.0], [2.013, 0.09, 42.74]], "species": ["As", "As", "Au", "As", "Au", "Y", "As", "Y", "Y", "Y", "P", "Y", "In", "Au", "P", "P", "In", "Y", "Au", "In", "In", "In", "As", "In", "As", "In", "In", "As", "In", "P", "In", "P", "P", "In", "As", "As", "As", "In", "In", "In", "In", "P", "In", "P", "In", "P", "As", "As", "As", "In", "In", "In", "In", "P", "In", "P", "In", "P", "As", "As", "As", "In", "In", "In", "In", "P", "In", "P", "In", "P", "In", "As", "As", "In", "As", "In", "P", "In", "In", "In", "P", "P", "In", "In", "As", "In", "Y", "Y", "P", "In", "As", "Y", "Y", "As", "In", "P", "As", "Y", "Y", "Y", "As", "Au", "In", "P", "Y", "Au", "Au", "Au", "Y", "Y", "Y", "Y", "Y", "Y", "Au", "Au", "Au", "Au", "Y", "Y", "Y", "Y", "Y", "Y"], "cartesian_positions_angstrom": [[-1.882, 3.914, -18.27], [-3.693, 10.374, -17.621], [-0.086, 7.648, -17.396], [-4.443, 6.139, -16.648], [2.137, 5.505, -16.693], [-5.638, 8.725, -16.156], [0.217, 2.061, -15.66], [-0.606, 4.97, -15.773], [-2.092, 10.379, -15.354], [-2.479, 1.936, -14.936], [-0.989, 7.841, -14.925], [-3.364, 6.614, -14.078], [2.066, 5.009, -13.668], [-4.276, 9.304, -13.542], [-2.078, 4.28, -13.483], [-5.844, 5.61, -13.014], [0.359, 2.76, -12.858], [-4.452, 3.317, -12.227], [2.057, 7.273, -11.974], [-4.008, 11.8, -11.967], [-0.554, 6.198, -11.577], [-4.802, 7.142, -11.154], [-4.255, 4.633, -9.715], [-2.169, 2.775, -9.674], [-0.056, 4.415, -9.632], [-2.172, 8.839, -9.598], [-6.312, 8.986, -9.577], [-4.179, 10.605, -9.577], [0.006, 5.983, -7.48], [2.091, 7.501, -7.424], [-4.27, 6.035, -7.434], [-2.12, 7.459, -7.421], [-6.358, 7.546, -7.409], [0.009, 0.108, -7.415], [-4.248, 4.501, -5.309], [-4.248, 10.502, -5.309], [0.0, 4.501, -5.309], [-2.124, 8.954, -5.309], [-6.372, 8.954, -5.309], [-2.124, 2.953, -5.309], [-4.248, 6.048, -3.186], [-2.124, 7.501, -3.186], [0.0, 0.047, -3.186], [-6.372, 7.501, -3.186], [0.0, 6.048, -3.186], [-2.124, 1.5, -3.186], [-4.248, 4.501, -1.062], [-4.248, 10.502, -1.062], [0.0, 4.501, -1.062], [-2.124, 8.954, -1.062], [-6.372, 8.954, -1.062], [-2.124, 2.953, -1.062], [-4.248, 6.048, 1.062], [-2.124, 7.501, 1.062], [0.0, 0.047, 1.062], [-6.372, 7.501, 1.062], [0.0, 6.048, 1.062], [-2.124, 1.5, 1.062], [-4.248, 4.501, 3.186], [-4.248, 10.502, 3.186], [0.0, 4.501, 3.186], [-2.124, 8.954, 3.186], [-6.372, 8.954, 3.186], [-2.124, 2.953, 3.186], [-4.248, 6.048, 5.309], [-2.124, 7.501, 5.309], [0.0, 0.047, 5.309], [-6.372, 7.501, 5.309], [0.0, 6.048, 5.309], [-2.124, 1.5, 5.309], [-2.133, 9.05, 7.342], [-4.321, 10.501, 7.418], [-4.232, 4.537, 7.416], [-2.12, 2.948, 7.43], [0.031, 4.472, 7.483], [-6.377, 8.834, 7.56], [-2.1, 7.599, 9.408], [-8.434, 6.016, 9.556], [-0.007, 6.092, 9.572], [-4.15, 6.041, 9.612], [-2.15, 1.58, 9.664], [-6.344, 7.47, 9.787], [-3.127, 3.665, 11.014], [-1.872, 9.003, 11.544], [-4.466, 10.298, 11.554], [-0.476, 5.407, 12.355], [2.502, 6.456, 12.708], [-6.694, 8.451, 12.51], [-1.353, 3.126, 13.014], [-2.7, 6.92, 13.332], [-5.23, 6.174, 13.522], [-3.289, 10.371, 14.14], [-3.835, 3.809, 14.212], [0.318, 1.042, 14.659], [0.287, 6.782, 14.962], [2.499, 3.844, 14.889], [-1.96, 8.274, 15.557], [-0.289, 3.619, 15.646], [-5.588, 7.315, 16.141], [3.048, 5.818, 16.657], [-2.972, 4.799, 16.724], [-2.578, 2.198, 17.404], [-0.345, 6.192, 17.703], [-7.088, 5.549, 17.753], [-1.022, 9.492, 17.896], [-3.163, 7.212, 18.19], [1.536, 4.007, 18.497], [0.046, 1.669, 18.861], [-1.783, 4.11, 19.426], [-4.212, 9.94, 19.505], [1.65, 6.61, 20.082], [-5.519, 6.38, 19.997], [-1.887, 7.464, 20.846], [1.248, 3.11, 21.234], [-0.061, 0.546, 21.572], [-4.422, 3.797, 21.084], [-4.689, 8.104, 22.344], [-0.361, 5.485, 22.14], [-2.831, 10.248, 22.635], [-1.926, 2.916, 22.743], [-3.748, 5.675, 23.584], [2.446, 5.459, 23.589], [-0.739, 7.646, 24.325], [1.534, 1.497, 24.432]]}}, {"contact_face": "(001)", "contact_strains_percent": [-1.5, -2.9], "area_angstrom2": 102.0, "formula": "As29Au24In53P28Y53", "electron_barrier_eV": -0.09, "hole_barrier_eV": 0.84, "interface_energy_J_per_m2": -1.61, "rough_electron_barriers_at_the_semiconductors_upper_and_lower_faces_from_the_field_in_its_middle_eV": [-0.02, -0.15], "k_mesh": [4, 2, 1], "largest_force_eV_per_angstrom": 0.077, "relaxation_settled": true, "thickest_mixed_layer_angstrom": 6.8, "contact_atoms": 77, "contact_atoms_over_3.6_angstrom_from_the_semiconductors": 36, "structure_from_the_learned_potential": {"lattice_angstrom": [[8.496, 0.0, 0.0], [0.0, 12.002, 0.0], [-3.387, 0.287, 48.136]], "species": ["Au", "Y", "Au", "Au", "As", "Y", "Y", "Au", "Au", "Au", "Y", "Y", "As", "Y", "As", "Y", "As", "Y", "Y", "As", "P", "P", "P", "Y", "Y", "In", "Y", "P", "In", "In", "In", "In", "As", "As", "As", "In", "In", "In", "As", "In", "In", "In", "P", "In", "P", "P", "In", "P", "As", "As", "As", "As", "In", "In", "In", "In", "In", "P", "In", "P", "In", "P", "In", "P", "As", "As", "As", "As", "In", "In", "In", "In", "In", "P", "In", "P", "In", "P", "In", "P", "As", "As", "As", "As", "In", "In", "In", "In", "In", "P", "In", "P", "In", "P", "In", "P", "In", "In", "As", "In", "As", "As", "In", "As", "P", "P", "In", "In", "In", "In", "P", "P", "Y", "In", "In", "In", "In", "As", "As", "Y", "Y", "P", "As", "As", "Y", "In", "Y", "Y", "Y", "P", "P", "In", "P", "Y", "Y", "In", "Y", "Y", "Au", "Au", "Au", "In", "Y", "Y", "Y", "Au", "Au", "Au", "Y", "Y", "Y", "Y", "Y", "Y", "Au", "Au", "Au", "Y", "Y", "Y", "Y", "Y", "Y", "Au", "Au", "Au", "Y", "Y", "Y", "Y", "Y", "Y", "Au", "Au", "Au", "Y", "Y", "Y", "Y", "Y", "Y", "Au", "Au", "Au", "Y", "Y", "Y"], "cartesian_positions_angstrom": [[8.151, 2.384, -18.802], [4.981, 7.04, -17.976], [7.633, 10.603, -17.63], [1.742, 6.9, -17.765], [5.003, 4.271, -17.333], [2.176, 9.805, -17.375], [7.897, 4.942, -17.217], [2.01, 2.429, -17.03], [3.552, 0.192, -16.952], [7.491, 7.926, -16.606], [8.349, 0.933, -15.923], [2.708, 4.868, -15.664], [3.579, 7.754, -15.581], [5.445, 10.129, -15.558], [1.599, 10.807, -14.757], [5.874, 6.37, -14.44], [8.46, 5.035, -14.376], [0.966, 7.886, -14.314], [3.227, 1.326, -14.218], [6.007, 0.537, -14.071], [6.994, 8.806, -13.622], [4.17, 4.121, -13.464], [0.721, 1.94, -13.18], [6.713, 3.011, -12.81], [8.184, 11.188, -12.716], [3.882, 9.27, -12.782], [1.651, 4.478, -12.058], [2.036, 7.378, -11.745], [4.551, 6.12, -11.548], [7.46, 7.083, -11.493], [4.909, 0.636, -11.376], [2.025, 0.874, -11.175], [0.276, 10.818, -9.886], [8.249, 4.488, -9.86], [4.537, 10.462, -9.734], [6.154, 2.754, -9.598], [2.194, 8.977, -9.624], [6.701, 8.947, -9.526], [4.077, 4.492, -9.497], [1.915, 2.908, -9.275], [8.447, 5.986, -7.513], [4.325, 11.956, -7.486], [2.072, 7.525, -7.491], [0.027, 12.016, -7.472], [6.399, 1.471, -7.42], [6.38, 7.509, -7.407], [4.212, 6.102, -7.405], [2.177, 1.41, -7.292], [0.0, 10.502, -5.309], [0.0, 4.501, -5.309], [4.248, 10.502, -5.309], [4.248, 4.501, -5.309], [6.372, 8.954, -5.309], [6.372, 2.953, -5.309], [2.124, 8.954, -5.309], [2.124, 2.953, -5.309], [0.0, 0.047, -3.186], [6.372, 7.501, -3.186], [0.0, 6.048, -3.186], [6.372, 1.5, -3.186], [4.248, 0.047, -3.186], [2.124, 7.501, -3.186], [4.248, 6.048, -3.186], [2.124, 1.5, -3.186], [0.0, 10.502, -1.062], [0.0, 4.501, -1.062], [4.248, 10.502, -1.062], [4.248, 4.501, -1.062], [6.372, 8.954, -1.062], [6.372, 2.953, -1.062], [2.124, 8.954, -1.062], [2.124, 2.953, -1.062], [0.0, 0.047, 1.062], [6.372, 7.501, 1.062], [0.0, 6.048, 1.062], [6.372, 1.5, 1.062], [4.248, 0.047, 1.062], [2.124, 7.501, 1.062], [4.248, 6.048, 1.062], [2.124, 1.5, 1.062], [0.0, 10.502, 3.186], [0.0, 4.501, 3.186], [4.248, 10.502, 3.186], [4.248, 4.501, 3.186], [6.372, 8.954, 3.186], [6.372, 2.953, 3.186], [2.124, 8.954, 3.186], [2.124, 2.953, 3.186], [0.0, 0.047, 5.309], [6.372, 7.501, 5.309], [0.0, 6.048, 5.309], [6.372, 1.5, 5.309], [4.248, 0.047, 5.309], [2.124, 7.501, 5.309], [4.248, 6.048, 5.309], [2.124, 1.5, 5.309], [2.26, 2.993, 7.337], [6.236, 8.953, 7.37], [4.355, 4.53, 7.396], [2.019, 8.975, 7.426], [0.1, 4.473, 7.43], [4.168, 10.532, 7.461], [6.485, 2.923, 7.477], [8.406, 10.532, 7.558], [6.243, 7.24, 9.424], [2.486, 1.676, 9.498], [3.757, 5.983, 9.539], [4.572, 0.121, 9.559], [8.425, 5.818, 9.657], [0.334, 0.221, 9.634], [1.659, 7.793, 9.726], [6.665, 1.64, 9.71], [7.724, 9.314, 10.636], [2.879, 3.719, 11.049], [4.556, 10.168, 11.592], [5.256, 7.285, 11.844], [1.78, 10.816, 11.844], [0.564, 4.624, 12.011], [5.214, 3.765, 12.363], [7.63, 1.965, 12.411], [1.897, 7.442, 12.529], [7.646, 7.999, 13.107], [6.061, 11.584, 13.428], [1.518, 0.666, 13.811], [4.123, 1.868, 14.151], [3.995, 5.415, 14.159], [7.486, 5.433, 14.287], [5.235, 8.877, 14.5], [0.047, 10.29, 14.53], [2.451, 8.834, 14.899], [6.887, 2.768, 14.95], [6.089, 0.207, 16.065], [2.991, 3.644, 16.058], [0.694, 1.934, 16.192], [2.955, 10.692, 16.778], [5.892, 6.688, 16.851], [2.689, 6.682, 16.684], [5.653, 3.517, 17.206], [5.976, 9.597, 17.284], [0.06, 5.428, 17.268], [3.53, 1.497, 17.552], [8.39, 11.18, 17.735], [5.457, 12.024, 19.084], [8.19, 8.027, 18.512], [2.221, 3.902, 18.812], [1.965, 9.552, 19.293], [4.584, 5.578, 19.216], [7.751, 1.902, 19.048], [4.685, 8.525, 19.594], [7.493, 4.728, 19.857], [1.935, 0.581, 19.806], [1.927, 6.682, 20.905], [4.705, 2.747, 21.024], [7.707, 10.504, 21.03], [4.862, 11.713, 21.856], [7.599, 7.596, 21.57], [1.886, 3.619, 21.772], [2.549, 10.035, 22.075], [5.228, 6.025, 22.026], [8.034, 1.96, 21.981], [5.56, 9.192, 23.4], [8.425, 5.225, 23.393], [2.764, 1.225, 23.477], [3.167, 7.518, 23.545], [6.038, 3.562, 23.582], [0.42, 11.555, 23.599], [6.101, 0.486, 24.36], [0.342, 8.58, 24.199], [3.187, 4.507, 24.311], [3.275, 10.556, 25.701], [6.013, 6.493, 25.484], [0.392, 2.57, 25.637], [6.067, 9.679, 26.245], [0.331, 5.479, 26.333], [3.19, 1.487, 26.4], [2.63, 7.155, 26.389], [5.554, 3.147, 26.447], [8.496, 11.274, 26.54], [5.439, 12.065, 28.119], [7.966, 8.021, 27.683], [2.397, 3.96, 28.117], [1.886, 9.593, 28.148], [4.702, 5.631, 27.913], [7.913, 1.678, 28.245], [4.697, 8.517, 28.738], [7.53, 4.655, 28.926], [2.139, 0.462, 29.183]]}, "structure_relaxed_in_r2scan": {"lattice_angstrom": [[8.496, 0.0, 0.0], [0.0, 12.002, 0.0], [-3.41, 0.252, 48.223]], "species": ["Au", "Y", "Au", "Au", "As", "Y", "Y", "Au", "Au", "Au", "Y", "Y", "As", "Y", "As", "Y", "As", "Y", "Y", "As", "P", "P", "P", "Y", "Y", "In", "Y", "P", "In", "In", "In", "In", "As", "As", "As", "In", "In", "In", "As", "In", "In", "In", "P", "In", "P", "P", "In", "P", "As", "As", "As", "As", "In", "In", "In", "In", "In", "P", "In", "P", "In", "P", "In", "P", "As", "As", "As", "As", "In", "In", "In", "In", "In", "P", "In", "P", "In", "P", "In", "P", "As", "As", "As", "As", "In", "In", "In", "In", "In", "P", "In", "P", "In", "P", "In", "P", "In", "In", "As", "In", "As", "As", "In", "As", "P", "P", "In", "In", "In", "In", "P", "P", "Y", "In", "In", "In", "In", "As", "As", "Y", "Y", "P", "As", "As", "Y", "In", "Y", "Y", "Y", "P", "P", "In", "P", "Y", "Y", "In", "Y", "Y", "Au", "Au", "Au", "In", "Y", "Y", "Y", "Au", "Au", "Au", "Y", "Y", "Y", "Y", "Y", "Y", "Au", "Au", "Au", "Y", "Y", "Y", "Y", "Y", "Y", "Au", "Au", "Au", "Y", "Y", "Y", "Y", "Y", "Y", "Au", "Au", "Au", "Y", "Y", "Y", "Y", "Y", "Y", "Au", "Au", "Au", "Y", "Y", "Y"], "cartesian_positions_angstrom": [[8.314, 2.518, -18.801], [4.95, 7.055, -18.002], [7.662, 10.691, -17.603], [1.716, 6.899, -17.831], [4.956, 4.295, -17.337], [2.139, 9.748, -17.34], [7.88, 5.01, -17.234], [2.117, 2.405, -17.021], [3.585, 0.101, -16.994], [7.451, 7.952, -16.598], [8.324, 1.075, -15.961], [2.691, 4.923, -15.662], [3.592, 7.77, -15.553], [5.445, 10.143, -15.54], [1.472, 10.893, -14.813], [5.891, 6.367, -14.438], [8.491, 5.009, -14.423], [0.98, 8.001, -14.248], [3.174, 1.328, -14.288], [5.94, 0.617, -14.089], [6.952, 8.834, -13.64], [4.163, 4.174, -13.446], [0.71, 1.947, -13.107], [6.717, 3.088, -12.78], [8.078, 11.254, -12.756], [4.139, 9.087, -12.701], [1.673, 4.456, -12.028], [1.77, 7.285, -11.676], [4.513, 6.237, -11.576], [7.533, 6.825, -11.538], [4.87, 0.608, -11.383], [2.018, 0.889, -11.14], [0.315, 10.868, -9.936], [8.284, 4.417, -9.732], [4.532, 10.442, -9.739], [6.146, 2.745, -9.578], [2.162, 8.948, -9.68], [6.668, 8.817, -9.683], [4.106, 4.536, -9.533], [1.967, 2.91, -9.227], [8.439, 6.001, -7.507], [4.324, 11.922, -7.496], [2.074, 7.537, -7.491], [0.032, 12.005, -7.5], [6.385, 1.448, -7.401], [6.382, 7.536, -7.417], [4.228, 6.109, -7.423], [2.188, 1.383, -7.262], [0.0, 10.502, -5.309], [0.0, 4.501, -5.309], [4.248, 10.502, -5.309], [4.248, 4.501, -5.309], [6.372, 8.954, -5.309], [6.372, 2.953, -5.309], [2.124, 8.954, -5.309], [2.124, 2.953, -5.309], [0.0, 0.047, -3.186], [6.372, 7.501, -3.186], [0.0, 6.048, -3.186], [6.372, 1.5, -3.186], [4.248, 0.047, -3.186], [2.124, 7.501, -3.186], [4.248, 6.048, -3.186], [2.124, 1.5, -3.186], [0.0, 10.502, -1.062], [0.0, 4.501, -1.062], [4.248, 10.502, -1.062], [4.248, 4.501, -1.062], [6.372, 8.954, -1.062], [6.372, 2.953, -1.062], [2.124, 8.954, -1.062], [2.124, 2.953, -1.062], [0.0, 0.047, 1.062], [6.372, 7.501, 1.062], [0.0, 6.048, 1.062], [6.372, 1.5, 1.062], [4.248, 0.047, 1.062], [2.124, 7.501, 1.062], [4.248, 6.048, 1.062], [2.124, 1.5, 1.062], [0.0, 10.502, 3.186], [0.0, 4.501, 3.186], [4.248, 10.502, 3.186], [4.248, 4.501, 3.186], [6.372, 8.954, 3.186], [6.372, 2.953, 3.186], [2.124, 8.954, 3.186], [2.124, 2.953, 3.186], [0.0, 0.047, 5.309], [6.372, 7.501, 5.309], [0.0, 6.048, 5.309], [6.372, 1.5, 5.309], [4.248, 0.047, 5.309], [2.124, 7.501, 5.309], [4.248, 6.048, 5.309], [2.124, 1.5, 5.309], [2.283, 2.982, 7.352], [6.307, 8.963, 7.405], [4.394, 4.514, 7.368], [2.042, 8.987, 7.436], [0.134, 4.504, 7.444], [4.214, 10.53, 7.45], [6.539, 2.932, 7.477], [8.455, 10.569, 7.521], [6.26, 7.322, 9.476], [2.537, 1.632, 9.493], [3.774, 5.991, 9.48], [4.674, 0.115, 9.556], [8.441, 5.898, 9.677], [0.404, 0.161, 9.663], [1.792, 7.758, 9.693], [6.739, 1.632, 9.688], [7.354, 9.589, 10.974], [2.914, 3.727, 10.964], [4.292, 10.201, 11.566], [5.111, 7.337, 11.823], [1.581, 10.718, 11.971], [0.583, 4.606, 11.992], [5.167, 3.663, 12.418], [7.621, 1.868, 12.426], [1.77, 7.453, 12.517], [7.469, 7.914, 13.151], [6.052, 11.472, 13.345], [1.46, 0.568, 13.905], [4.08, 1.795, 14.17], [3.814, 5.366, 14.078], [7.194, 5.285, 14.015], [5.136, 8.879, 14.479], [-0.033, 10.12, 14.668], [2.378, 8.735, 14.95], [6.852, 2.686, 14.974], [6.04, 0.153, 16.044], [2.982, 3.61, 16.063], [0.685, 1.926, 16.196], [2.923, 10.661, 16.784], [5.876, 6.688, 16.832], [2.64, 6.564, 16.675], [5.656, 3.5, 17.22], [6.002, 9.575, 17.249], [-0.042, 5.419, 17.266], [3.524, 1.473, 17.566], [8.382, 11.191, 17.779], [5.432, 11.973, 19.059], [8.205, 8.017, 18.557], [2.22, 3.879, 18.818], [1.961, 9.56, 19.341], [4.568, 5.523, 19.246], [7.712, 1.889, 19.098], [4.712, 8.471, 19.567], [7.53, 4.737, 19.893], [1.939, 0.597, 19.81], [1.972, 6.674, 20.942], [4.743, 2.756, 20.993], [7.731, 10.52, 21.062], [4.88, 11.727, 21.871], [7.635, 7.594, 21.578], [1.892, 3.62, 21.786], [2.6, 10.032, 22.085], [5.273, 6.043, 22.054], [8.057, 1.966, 21.998], [5.613, 9.231, 23.422], [8.451, 5.22, 23.449], [2.785, 1.24, 23.447], [3.223, 7.536, 23.595], [6.055, 3.563, 23.585], [0.459, 11.556, 23.625], [6.107, 0.534, 24.382], [0.4, 8.589, 24.199], [3.234, 4.521, 24.348], [3.299, 10.598, 25.725], [6.011, 6.553, 25.533], [0.477, 2.57, 25.653], [6.064, 9.69, 26.297], [0.34, 5.478, 26.409], [3.289, 1.54, 26.401], [2.631, 7.156, 26.455], [5.632, 3.204, 26.5], [8.506, 11.291, 26.538], [5.467, 12.111, 28.216], [7.949, 8.027, 27.757], [2.445, 3.957, 28.21], [1.862, 9.581, 28.115], [4.705, 5.646, 27.96], [7.917, 1.707, 28.181], [4.646, 8.532, 28.843], [7.551, 4.639, 28.995], [2.122, 0.42, 29.22]]}}, {"contact_face": "(001)", "contact_strains_percent": [4.6, 2.9], "area_angstrom2": 76.5, "formula": "As21Au16In40P22Y34", "electron_barrier_eV": -0.29, "hole_barrier_eV": 1.04, "interface_energy_J_per_m2": -1.69, "rough_electron_barriers_at_the_semiconductors_upper_and_lower_faces_from_the_field_in_its_middle_eV": [-0.16, -0.43], "depth_of_the_deepest_atom_whose_bonding_differs_from_the_bulks_angstrom": 4.2, "k_mesh": [4, 4, 1], "largest_force_eV_per_angstrom": 0.059, "relaxation_settled": true, "thickest_mixed_layer_angstrom": 7.0, "contact_atoms": 50, "contact_atoms_over_3.6_angstrom_from_the_semiconductors": 19, "structure_from_the_learned_potential": {"lattice_angstrom": [[4.248, 6.001, 0.0], [-8.496, 6.001, 0.0], [0.176, 1.499, 45.323]], "species": ["Au", "As", "Y", "As", "Au", "Y", "P", "Y", "Y", "Y", "Au", "In", "In", "P", "P", "Y", "P", "In", "Au", "Y", "In", "Y", "Y", "As", "As", "In", "As", "In", "In", "P", "P", "In", "In", "In", "P", "As", "As", "As", "In", "In", "In", "In", "P", "In", "P", "In", "P", "As", "As", "As", "In", "In", "In", "In", "P", "In", "P", "In", "P", "As", "As", "As", "In", "In", "In", "In", "P", "In", "P", "In", "P", "In", "In", "As", "In", "As", "As", "P", "P", "In", "In", "In", "P", "In", "In", "In", "As", "As", "As", "Y", "In", "Y", "Y", "Y", "In", "As", "P", "Au", "P", "In", "Y", "Y", "P", "Au", "Y", "Y", "Y", "Au", "Au", "Y", "Y", "Au", "Au", "Y", "Y", "Y", "Y", "Au", "Au", "Y", "Y", "Y", "Y", "Au", "Au", "Y", "Y", "Y", "Y", "Au", "Au", "Y", "Y"], "cartesian_positions_angstrom": [[0.511, 7.792, -17.585], [0.266, 2.579, -17.208], [-4.112, 10.132, -16.831], [-5.619, 4.955, -16.599], [-3.892, 7.335, -16.18], [0.826, 5.064, -15.838], [-1.935, 5.37, -15.274], [-1.19, 8.12, -15.196], [-1.732, 2.429, -15.091], [-6.767, 7.213, -14.832], [3.522, 5.614, -14.512], [-4.282, 5.17, -14.094], [-4.129, 8.923, -13.762], [0.974, 6.646, -13.567], [0.372, 3.298, -13.478], [-1.288, 5.327, -12.483], [-1.87, 8.095, -12.358], [-3.504, 2.874, -12.277], [-5.944, 7.7, -12.011], [2.23, 4.702, -11.93], [-0.182, 1.201, -11.952], [-6.346, 4.792, -11.711], [-3.588, 7.62, -10.288], [-3.826, 4.799, -10.128], [0.094, 4.68, -9.798], [-1.784, 2.705, -9.825], [-4.195, 10.445, -9.676], [1.923, 2.723, -9.501], [-1.731, 9.849, -8.507], [-2.173, 7.448, -7.578], [-2.143, 1.556, -7.526], [0.007, 6.026, -7.499], [4.156, 5.999, -7.46], [-4.345, 5.957, -7.455], [-6.45, 7.468, -7.35], [-4.248, 4.501, -5.309], [-4.248, 10.502, -5.309], [0.0, 4.501, -5.309], [-2.124, 8.954, -5.309], [-6.372, 8.954, -5.309], [-2.124, 2.953, -5.309], [-4.248, 6.048, -3.186], [-2.124, 7.501, -3.186], [0.0, 0.047, -3.186], [-6.372, 7.501, -3.186], [0.0, 6.048, -3.186], [-2.124, 1.5, -3.186], [-4.248, 4.501, -1.062], [-4.248, 10.502, -1.062], [0.0, 4.501, -1.062], [-2.124, 8.954, -1.062], [-6.372, 8.954, -1.062], [-2.124, 2.953, -1.062], [-4.248, 6.048, 1.062], [-2.124, 7.501, 1.062], [0.0, 0.047, 1.062], [-6.372, 7.501, 1.062], [0.0, 6.048, 1.062], [-2.124, 1.5, 1.062], [-4.248, 4.501, 3.186], [-4.248, 10.502, 3.186], [0.0, 4.501, 3.186], [-2.124, 8.954, 3.186], [-6.372, 8.954, 3.186], [-2.124, 2.953, 3.186], [-4.248, 6.048, 5.309], [-2.124, 7.501, 5.309], [0.0, 0.047, 5.309], [-6.372, 7.501, 5.309], [0.0, 6.048, 5.309], [-2.124, 1.5, 5.309], [-2.068, 9.046, 7.333], [1.981, 2.974, 7.359], [-4.319, 10.38, 7.362], [-2.066, 2.891, 7.495], [-4.138, 4.507, 7.463], [-0.052, 4.595, 7.546], [-6.504, 7.206, 9.171], [-2.114, 7.823, 9.542], [-4.383, 11.702, 9.578], [-4.135, 6.188, 9.482], [-0.124, 6.21, 9.672], [2.188, 7.412, 9.698], [-6.5, 7.95, 11.527], [-2.018, 9.317, 11.726], [-1.072, 2.314, 11.933], [-1.016, 5.035, 11.896], [-4.619, 10.232, 12.035], [-4.756, 5.6, 11.977], [1.196, 4.374, 13.493], [-0.848, 7.441, 13.58], [-4.294, 7.76, 13.899], [-2.705, 4.427, 14.176], [-7.716, 6.23, 14.217], [2.028, 7.263, 14.39], [-5.299, 5.094, 15.067], [-6.495, 8.589, 15.375], [-2.322, 6.957, 15.931], [-0.49, 4.976, 15.888], [0.434, 7.938, 16.716], [2.181, 4.941, 16.86], [-0.489, 2.472, 17.076], [-8.006, 5.911, 17.012], [-3.715, 4.693, 17.33], [-5.412, 7.04, 17.379], [-2.35, 9.586, 17.104], [-1.289, 5.747, 18.498], [1.914, 6.961, 18.963], [-5.801, 9.222, 19.312], [0.281, 9.12, 19.778], [-3.956, 11.698, 19.758], [-0.718, 3.002, 20.287], [-5.122, 5.821, 20.316], [1.079, 5.154, 20.926], [-3.291, 8.127, 20.477], [-2.28, 5.137, 22.139], [-6.661, 7.906, 21.916], [-0.643, 7.496, 22.14], [-4.816, 10.166, 22.176], [-1.748, 1.732, 22.711], [-5.87, 4.376, 22.695], [0.511, 4.438, 24.28], [-3.843, 7.616, 24.053], [-2.733, 4.414, 24.886], [-7.036, 7.508, 24.73], [-0.194, 7.973, 25.012], [-4.463, 11.239, 24.788], [-1.128, 2.395, 26.493], [-5.377, 5.224, 26.164], [1.703, 5.933, 26.503], [-2.837, 8.977, 26.345], [-2.288, 6.168, 27.442], [-5.787, 8.768, 26.97]]}, "structure_relaxed_in_r2scan": {"lattice_angstrom": [[4.248, 6.001, 0.0], [-8.496, 6.001, 0.0], [0.124, 1.513, 45.316]], "species": ["Au", "As", "Y", "As", "Au", "Y", "P", "Y", "Y", "Y", "Au", "In", "In", "P", "P", "Y", "P", "In", "Au", "Y", "In", "Y", "Y", "As", "As", "In", "As", "In", "In", "P", "P", "In", "In", "In", "P", "As", "As", "As", "In", "In", "In", "In", "P", "In", "P", "In", "P", "As", "As", "As", "In", "In", "In", "In", "P", "In", "P", "In", "P", "As", "As", "As", "In", "In", "In", "In", "P", "In", "P", "In", "P", "In", "In", "As", "In", "As", "As", "P", "P", "In", "In", "In", "P", "In", "In", "In", "As", "As", "As", "Y", "In", "Y", "Y", "Y", "In", "As", "P", "Au", "P", "In", "Y", "Y", "P", "Au", "Y", "Y", "Y", "Au", "Au", "Y", "Y", "Au", "Au", "Y", "Y", "Y", "Y", "Au", "Au", "Y", "Y", "Y", "Y", "Au", "Au", "Y", "Y", "Y", "Y", "Au", "Au", "Y", "Y"], "cartesian_positions_angstrom": [[0.541, 7.8, -17.556], [0.298, 2.617, -17.198], [-4.139, 10.096, -16.817], [-5.684, 4.963, -16.585], [-3.867, 7.25, -16.163], [0.816, 5.091, -15.812], [-1.947, 5.402, -15.289], [-1.206, 8.118, -15.16], [-1.767, 2.468, -15.101], [-6.79, 7.211, -14.814], [3.487, 5.604, -14.519], [-4.304, 5.087, -14.158], [-4.13, 8.928, -13.765], [1.017, 6.65, -13.547], [0.319, 3.295, -13.461], [-1.318, 5.362, -12.461], [-1.868, 8.098, -12.306], [-3.508, 2.853, -12.24], [-5.938, 7.712, -12.018], [2.216, 4.693, -11.952], [-0.16, 1.168, -11.957], [-6.301, 4.806, -11.718], [-3.597, 7.652, -10.223], [-3.836, 4.868, -10.093], [0.079, 4.65, -9.826], [-1.796, 2.651, -9.862], [-4.215, 10.482, -9.694], [1.933, 2.731, -9.507], [-1.767, 9.904, -8.465], [-2.16, 7.464, -7.518], [-2.156, 1.551, -7.502], [0.0, 6.007, -7.533], [4.159, 6.017, -7.48], [-4.315, 5.964, -7.473], [-6.436, 7.469, -7.344], [-4.248, 4.501, -5.309], [-4.248, 10.502, -5.309], [0.0, 4.501, -5.309], [-2.124, 8.954, -5.309], [-6.372, 8.954, -5.309], [-2.124, 2.953, -5.309], [-4.248, 6.048, -3.186], [-2.124, 7.501, -3.186], [0.0, 0.047, -3.186], [-6.372, 7.501, -3.186], [0.0, 6.048, -3.186], [-2.124, 1.5, -3.186], [-4.248, 4.501, -1.062], [-4.248, 10.502, -1.062], [0.0, 4.501, -1.062], [-2.124, 8.954, -1.062], [-6.372, 8.954, -1.062], [-2.124, 2.953, -1.062], [-4.248, 6.048, 1.062], [-2.124, 7.501, 1.062], [0.0, 0.047, 1.062], [-6.372, 7.501, 1.062], [0.0, 6.048, 1.062], [-2.124, 1.5, 1.062], [-4.248, 4.501, 3.186], [-4.248, 10.502, 3.186], [0.0, 4.501, 3.186], [-2.124, 8.954, 3.186], [-6.372, 8.954, 3.186], [-2.124, 2.953, 3.186], [-4.248, 6.048, 5.309], [-2.124, 7.501, 5.309], [0.0, 0.047, 5.309], [-6.372, 7.501, 5.309], [0.0, 6.048, 5.309], [-2.124, 1.5, 5.309], [-2.064, 9.048, 7.34], [1.973, 2.979, 7.375], [-4.317, 10.382, 7.346], [-2.063, 2.89, 7.511], [-4.137, 4.516, 7.447], [-0.056, 4.613, 7.543], [-6.514, 7.213, 9.172], [-2.11, 7.833, 9.527], [-4.387, 11.701, 9.583], [-4.137, 6.214, 9.478], [-0.123, 6.212, 9.708], [2.193, 7.419, 9.692], [-6.5, 7.973, 11.54], [-2.025, 9.309, 11.74], [-1.086, 2.336, 11.942], [-1.046, 5.042, 11.908], [-4.639, 10.264, 12.011], [-4.775, 5.618, 11.953], [1.19, 4.379, 13.524], [-0.838, 7.537, 13.671], [-4.227, 7.706, 13.881], [-2.676, 4.434, 14.205], [-7.705, 6.274, 14.231], [2.054, 7.258, 14.392], [-5.324, 5.029, 15.046], [-6.37, 8.623, 15.378], [-2.28, 6.925, 15.959], [-0.432, 4.98, 15.871], [0.432, 7.942, 16.744], [2.193, 4.955, 16.88], [-0.463, 2.49, 17.116], [-8.004, 5.931, 17.006], [-3.676, 4.671, 17.259], [-5.394, 7.01, 17.392], [-2.395, 9.563, 17.078], [-1.308, 5.715, 18.523], [1.89, 6.951, 19.003], [-5.839, 9.211, 19.296], [0.286, 9.166, 19.749], [-3.992, 11.608, 19.746], [-0.798, 3.098, 20.283], [-5.134, 5.837, 20.305], [1.083, 5.12, 20.978], [-3.324, 8.139, 20.485], [-2.302, 5.136, 22.161], [-6.714, 7.875, 21.887], [-0.617, 7.511, 22.102], [-4.797, 10.105, 22.183], [-1.797, 1.752, 22.719], [-5.871, 4.373, 22.7], [0.44, 4.419, 24.326], [-3.842, 7.602, 24.058], [-2.719, 4.415, 24.896], [-7.018, 7.497, 24.732], [-0.209, 7.963, 25.02], [-4.477, 11.247, 24.76], [-1.146, 2.383, 26.528], [-5.356, 5.235, 26.17], [1.726, 5.948, 26.515], [-2.828, 8.974, 26.33], [-2.156, 6.116, 27.392], [-5.797, 8.772, 26.989]]}}], "notes_on_the_results": {"notes": ["in cell 1 the two interfaces together are rich in the semiconductor's anions, as the search could choose among a face's endings and add atoms; a real contact with fewer to draw on could have another barrier", "at electron barriers under 0.10 eV the Fermi level is inside r²SCAN's own conduction band, whose electrons may hold the barrier up", "in all of its cells the two crystals have mixed, so the interface isn't abrupt: the barrier there is that of the mixed layer found, and not of the contact's own crystal and face, and the interface energy includes the heat of that reaction, as far as this thin cell and short search let it go", "the search could add or remove atoms at the chemical potentials given, as if from a reservoir, and the interface energy includes what that gained; had the two crystals been their only source, with pure elements left over or the alloy's proportions shifted, the same cells would give −1.39 J/m², or less if those elements reacted in turn"]}, "run_times": ["structure search with the learned potential PET-MAD, 3 runs (124 to 187 atoms): 833 to 1,142 s each on 16 vCPUs (AMD EPYC).", "r²SCAN relaxation in our DFT code, 2 runs (124 to 133 atoms): 109 to 213 s each on 16 vCPUs (AMD EPYC, Intel Xeon).", "r²SCAN single point in our DFT code (124 atoms): 787 s on 16 vCPUs (AMD EPYC).", "r²SCAN relaxation in our DFT code (187 atoms): 491 s on 60 vCPUs (AMD EPYC).", "r²SCAN single point in our DFT code, 2 runs (133 to 187 atoms): 181 to 190 s each on 60 vCPUs (Intel Xeon)."]}